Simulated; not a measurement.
{"formula": "KB3O5", "space_group": "P2_1/c", "property": "relaxed structure and ground state", "method": {"name": "r²SCANh", "program": "dft", "in_general": "The crystal is relaxed with density functional theory in a plane-wave PAW code, using r²SCANh, a hybrid of r²SCAN with a tenth of exact exchange, with spin. DFT starts from a learned potential's guess (PET-MAD or PET-OMat) where that lies near the starting structure, and from the starting structure too where the guess goes far. A few collinear magnetic orders are tried wherever a moment survives, and the relaxation keeps the starting symmetry unless such an order lowers it. All this is at 0 K, for perfectly ordered crystals, without zero-point energy, spin–orbit coupling, a Hubbard U or long-range dispersion forces. Here r²SCAN relaxes each crystal first and searches its magnetic orders. r²SCANh then relaxes it again on a coarser k-mesh, and its energy is corrected to the usual mesh by the change that r²SCAN shows between the two. That leaves an error of about 2 meV per atom in an insulator, and up to 20 in a metal. Where both functionals give a crystal no moments and a gap of over 0.15 eV, and r²SCAN shows that the coarser mesh displaces its structure, that is corrected in the same way."}, "structure": {"cell": {"a": 9.291, "b": 6.637, "c": 21.081, "beta": 94.39}, "sites": [["K", "4e", 0.068, 0.0438, 0.2614], ["K", "4e", 0.2327, 0.6959, 0.5374], ["K", "4e", 0.4028, 0.6868, 0.3831], ["B", "4e", 0.0172, 0.2025, 0.1117], ["B", "4e", 0.105, 0.1418, 0.9002], ["B", "4e", 0.1479, 0.0041, 0.4209], ["B", "4e", 0.2016, 0.0739, 0.6669], ["B", "4e", 0.258, 0.2399, 0.5709], ["B", "4e", 0.3314, 0.2489, 0.9634], ["B", "4e", 0.3536, 0.7024, 0.2161], ["B", "4e", 0.4161, 0.0156, 0.2794], ["B", "4e", 0.4858, 0.2151, 0.372], ["O", "4e", 0.0171, 0.0038, 0.8698], ["O", "4e", 0.0624, 0.1565, 0.3927], ["O", "4e", 0.082, 0.1929, 0.6686], ["O", "4e", 0.1134, 0.693, 0.9134], ["O", "4e", 0.1207, 0.1917, 0.0625], ["O", "4e", 0.2214, 0.9207, 0.7085], ["O", "4e", 0.2295, 0.0964, 0.9344], ["O", "4e", 0.2701, 0.0472, 0.4574], ["O", "4e", 0.3002, 0.1169, 0.6224], ["O", "4e", 0.3224, 0.8696, 0.2579], ["O", "4e", 0.3608, 0.2084, 0.0313], ["O", "4e", 0.383, 0.099, 0.3373], ["O", "4e", 0.3935, 0.7236, 0.6545], ["O", "4e", 0.4658, 0.229, 0.9324], ["O", "4e", 0.4673, 0.5771, 0.2491]], "relaxed_in": "r²SCANh", "starting_structure": "one from the Crystallography Open Database (Filatov et al., 2004), in which we moved two misplaced O atoms to complete its borate groups", "before_relaxation": {"space_group": "P2_1/c", "cell": {"a": 9.319, "b": 6.648, "c": 21.094, "beta": 94.38}, "sites": [["K", "4e", 0.0681, 0.0364, 0.2601], ["K", "4e", 0.2305, 0.6987, 0.5378], ["K", "4e", 0.4034, 0.6857, 0.3836], ["B", "4e", 0.0176, 0.2026, 0.112], ["B", "4e", 0.106, 0.1423, 0.9003], ["B", "4e", 0.1471, 0.0038, 0.4208], ["B", "4e", 0.2006, 0.0729, 0.6672], ["B", "4e", 0.255, 0.2394, 0.5708], ["B", "4e", 0.3315, 0.2496, 0.9634], ["B", "4e", 0.3526, 0.7031, 0.2159], ["B", "4e", 0.4161, 0.0157, 0.279], ["B", "4e", 0.4854, 0.2147, 0.3722], ["O", "4e", 0.0178, 0.0047, 0.8698], ["O", "4e", 0.0616, 0.157, 0.3927], ["O", "4e", 0.0824, 0.194, 0.6693], ["O", "4e", 0.1127, 0.6931, 0.9129], ["O", "4e", 0.1206, 0.1919, 0.0627], ["O", "4e", 0.2214, 0.916, 0.7075], ["O", "4e", 0.2298, 0.0962, 0.9343], ["O", "4e", 0.2695, 0.0461, 0.4576], ["O", "4e", 0.2992, 0.1155, 0.6224], ["O", "4e", 0.3292, 0.8743, 0.2507], ["O", "4e", 0.36, 0.2093, 0.0316], ["O", "4e", 0.3835, 0.098, 0.3376], ["O", "4e", 0.3934, 0.7232, 0.6542], ["O", "4e", 0.4656, 0.2299, 0.9328], ["O", "4e", 0.4668, 0.5771, 0.2489]]}}, "values": {"volume_Å3_per_atom": 12.0, "density_g_per_cm3": 2.33, "formation_energy_eV_per_atom": -2.607, "band_gap_eV": 6.76, "least_direct_gap_eV": 6.76, "magnetic_order": "none"}, "notes_on_the_results": {"notes": ["Relaxed KB₃O₅: space group P2_1/c, 108 atoms in the primitive cell, 12.00 Å³ per atom, 2.33 g/cm³", "Neighbours: K1 has 7 O (6 at 2.63 to 2.87 and 1 at 3.25 Å) [2 more O at 3.56 to 3.61 Å]. K2 has 10 O (7 at 2.79 to 2.94 and 3 at 3.35 to 3.40 Å) [1 more O at 3.76 Å]. K3 has 10 O at 2.74 to 3.44 Å [1 more O at 3.79 Å]. B1, B6 and B7 have 4 O at 1.46 to 1.49 Å. B2, B3, B4, B5, B8 and B9 have 3 O at 1.34 to 1.40 Å. O1, O2 and O13 have 2 B at 1.35 to 1.47 Å (120 to 130° apart) and 2 K (1 at 2.79 to 2.87 and 1 at 3.36 to 3.44 Å). O3, O4, O7, O10 and O11 have 2 B at 1.35 to 1.49 Å (118 to 133° apart) and 2 K at 2.63 to 2.95 Å. O5, O6 and O15 have 2 B at 1.34 to 1.48 Å (122 to 124° apart) and 1 K at 2.82 to 3.02 Å. O8, O9 and O12 have 2 B at 1.35 to 1.47 Å (119 to 123° apart) and 2 K at 2.90 to 3.35 Å. O14 has 2 B at 1.35 and 1.46 Å (125° apart) and 2 K at 2.83 and 2.99 Å. The shortest K–B distance is 3.10 Å and K–K 3.57 Å.", "DFT ends in this structure both from the starting structure and from a learned potential's guess. Those two relaxations were in r²SCAN, from whose result r²SCANh went on.", "Formation energy: −2.607 eV per atom, from bcc K (space group Im-3m), α-rhombohedral B (space group R-3m) and O₂ molecules.", "Magnetism: no moments.", "r²SCAN had relaxed the crystal to 12.06 Å³ per atom.", "Band gap (r²SCANh): 6.76 eV, direct, at Γ. On this structure r²SCAN's gap is 5.89 eV, and direct."]}, "run_times": {"this_calculation": ["The learned potential PET-MAD, first guess at the structure, which DFT may not use (108 atoms): 45 s on 4 vCPUs (AMD EPYC).", "r²SCAN single point, 5 runs (108 atoms): from 8 s (4 k-points) to 80 s (8 k-points, spin-polarised) on 16 vCPUs, summing to 3.2 min.", "r²SCAN relaxation, 2 runs (108 atoms, 5 steps): 27 s (8 k-points) and 60 s (9 k-points) on 16 vCPUs.", "r²SCANh relaxation (108 atoms, 4 k-points, 6 steps): 2.2 min on 32 vCPUs (AMD EPYC).", "r²SCAN single point with band energies, 2 runs (108 atoms, 8 k-points): 31 s (bands at 5 k-points) and 1.8 min (bands at 54 k-points) on 16 vCPUs (AMD EPYC).", "r²SCANh single point (108 atoms, 4 k-points): 50 s on 32 vCPUs (AMD EPYC).", "Together these used 3.5 vCPU-hours."]}}